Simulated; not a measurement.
{"formula": "Cs2HgSiTe4", "space_group": "I-42m", "property": "Bader charges", "method": {"name": "r²SCAN+rVV10, with Bader's analysis of the density", "program": "our DFT code", "known_error": "In our tests on over 100 crystals, our DFT code's and VASP's mean charges of an element differed by 0.01 e in the median, and by about 0.3 e at most, in perchlorates, where our DFT code's match a calculation with all the electrons."}, "notes": ["A Bader charge is not an oxidation state: in a salt it's usually smaller, and in an alloy it also counts how the atoms share the space.", "Our own script averages the atoms' charges, and gives any maximum of the density on a bond between two like atoms of a non-metal or metalloid to those atoms.", "The values leave out spin–orbit coupling.", "The remaining notes are on the crystal's structure and ground state.", "Without spin–orbit coupling, a narrow gap in r²SCAN+rVV10 of a compound of Sb, Te, Hg or Tl can be too wide as well as too narrow.", "With spin–orbit coupling a gap in r²SCAN+rVV10 is usually too narrow, so it needn't be nearer the real one than the gap without."], "structure": {"cell": {"a": 9.019, "c": 7.376}, "sites": [["Cs", "4c", 0, 0.5, 0], ["Hg", "2a", 0, 0, 0], ["Si", "2b", 0, 0, 0.5], ["Te", "8i", 0.1556, 0.1556, 0.283]], "relaxed_in": "r²SCAN+rVV10", "starting_structure": "a calculated one, made by putting other elements into a structure from the Materials Project or the Crystallography Open Database and relaxing it with the learned potential PET-OMat"}, "values": {"mean_charges_e": {"Cs": 0.75, "Hg": 0.19, "Si": 0.87, "Te": -0.64}, "mean_basin_volumes_Å3": {"Cs": 35.6, "Hg": 29.2, "Si": 16.7, "Te": 45.7}}, "ground_state": {"method": "r²SCAN+rVV10", "program": "our DFT code", "energy_above_hull_meV_per_atom": 6, "magnetic_order": "none"}, "run_times": {"this_property": ["Our DFT code, r²SCAN+rVV10 single point with Bader charges (8 atoms, 5×5×5 k-mesh): 26 s on 4 vCPUs (Intel Xeon)."]}}